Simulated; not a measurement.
{"formula": "Y2Pt4Ge3Si", "space_group": "P-4m2", "property": "relaxed structure and formation energy", "method": {"name": "r²SCAN", "program": "our DFT code", "known_error": "On alloys and other crystals with few anions or none in our tests, it missed measured formation enthalpies by 0.05 eV per atom and volumes by 1.5% on average. Its competing phases and elements may have used any of our builds. Put on one zero, their energies agreed within 0.13 meV per atom in nine of ten, but about one magnetic run in fifty ended in another state."}, "notes": ["A learned potential took the relaxation's first steps, and DFT finished it. No distortion of lower symmetry was looked for, except any that an order of spins or orbitals brings, so the crystal may be unstable against one.", "The values with spin–orbit coupling rest on a further run, with no atom moved. All the others leave it out. In our tests on six compounds, our DFT code and VASP differed by 0.01 eV per atom on average in the coupling's effect on the formation energy.", "The hull is built from a list of measured and predicted phases of these elements, in the same method. Most of those were relaxed by a learned potential and then loosely by DFT, which in a few left the potential's cell as it was.", "In our tests the cohesive energies of 22 transition metals missed by 0.4 eV per atom on average, and a compound carries its elements' errors in proportion.", "The states at the Fermi level are averaged over about 0.1 eV.", "A label such as Pt1 counts that element's sites, in the structure's order.", "The formation energy is relative to hcp Y (ferromagnetic in r²SCAN, unlike the real metal; the moments lower that metal by about 40 meV per Y atom), fcc Pt, diamond Ge and diamond Si.", "Our list of phases has no other structure of this formula, so none was compared."], "values": {"formation_energy_eV_per_atom": -0.984, "energy_above_hull_meV_per_atom": 20, "cohesive_energy_eV_per_atom": 5.71, "band_gap_eV": 0.0, "states_at_fermi_level_per_eV_per_atom": 0.46, "unenhanced_sommerfeld_coefficient_mJ_per_K2_per_mol_of_atoms": 1.08, "density_g_per_cm3": 11.04, "volume_Å3_per_atom": 18.11, "magnetic_order": "none", "formation_energy_with_spin_orbit_eV_per_atom": -0.969, "band_gap_with_spin_orbit_eV": 0.0, "states_at_fermi_level_with_spin_orbit_per_eV_per_atom": 0.46, "dimensions_of_bonding": 3, "is_polar": false, "nearest_neighbours_Å": {"Pt–Ge": 2.44, "Pt–Si": 2.44, "Y–Ge": 3.24}, "neighbours": {"Y": "6 Ge (4 at 3.24 and 2 at 3.25 Å), 2 Si at 3.25 Å and 8 Pt (4 at 3.27 and 4 at 3.30 Å) [1 more Ge at 3.87 Å]", "Pt1 and Pt2": "4 Ge at 2.52 Å, 4 Pt at 3.02 Å and 4 Y at 3.30 Å", "Pt3": "3 Ge at 2.44 Å, 2 Si at 2.44 Å and 4 Y at 3.27 Å", "Ge1": "4 Pt at 2.44 Å, 4 Si at 3.02 Å and 4 Y at 3.25 Å", "Ge2": "5 Pt (1 at 2.44 and 4 at 2.52 Å) and 4 Y at 3.24 Å [1 more Y at 3.87 Å]", "Si": "4 Pt at 2.44 Å, 4 Ge at 3.02 Å and 4 Y at 3.25 Å"}, "lowest_mixture_of_other_formulas": [{"formula": "YPt2Ge2", "space_group": "P2_1/c", "share_of_atoms": 0.5, "formation_energy_eV_per_atom": -0.951, "structure_is_by_analogy": true}, {"formula": "YPt2GeSi", "space_group": "P4/nmm", "share_of_atoms": 0.5, "formation_energy_eV_per_atom": -1.058, "structure_is_from": "OQMD"}], "energy_above_that_mixture_meV_per_atom": 20}, "structure": {"cell": {"a": 4.264, "c": 9.958}, "sites": [["Y", "2g", 0, 0.5, 0.2536], ["Pt", "1a", 0, 0, 0], ["Pt", "1b", 0.5, 0.5, 0], ["Pt", "2g", 0, 0.5, 0.6201], ["Ge", "1c", 0.5, 0.5, 0.5], ["Ge", "2g", 0, 0.5, 0.8647], ["Si", "1d", 0, 0, 0.5]], "relaxed_in": "r²SCAN", "before_relaxation": {"source": "a calculated one from the Alexandria database", "space_group": "P-4m2", "cell": {"a": 4.307, "c": 9.979}, "sites": [["Y", "2g", 0, 0.5, 0.2527], ["Pt", "1a", 0, 0, 0], ["Pt", "1b", 0.5, 0.5, 0], ["Pt", "2g", 0, 0.5, 0.6198], ["Ge", "1c", 0.5, 0.5, 0.5], ["Ge", "2g", 0, 0.5, 0.8654], ["Si", "1d", 0, 0, 0.5]]}}, "notes_on_the_results": {"notes": ["No lower state came from starting with parallel or opposed spins."]}, "run_times": {"relaxation_and_ground_state": ["The learned potential PET-MAD, first guess at the structure, which DFT may not use (10 atoms): 10 s on 4 vCPUs (AMD EPYC).", "Our DFT code, r²SCAN single point, 9 runs (10 atoms): from 11 s (192 k-points, light settings) to 25 s (192 k-points, spin-polarised, light settings) on 4 vCPUs (AMD EPYC), summing to 2.5 min.", "Our DFT code, r²SCAN single point, 3 runs (20 atoms, spin-polarised, light settings): from 16 s (98 k-points) to 28 s (128 k-points) on 16 vCPUs, summing to 71 s.", "Our DFT code, r²SCAN relaxation (10 atoms, 200 k-points, 5 steps): 27 s on 4 vCPUs (AMD EPYC).", "Our DFT code, r²SCAN relaxation (10 atoms, 486 k-points, 5 steps): 14 s on 16 vCPUs (AMD EPYC).", "Our DFT code, r²SCAN single point with band energies (10 atoms, 256 k-points, bands at 126 k-points): 14 s on 16 vCPUs (AMD EPYC).", "Our DFT code, r²SCAN single point with density of states (10 atoms, 147 k-points, 1,176-point k-mesh for the density of states): 34 s on 4 vCPUs (AMD EPYC).", "Our DFT code, r²SCAN+SOC single point with density of states (10 atoms, 147 k-points, 1,176-point k-mesh for the density of states): 28 s on 16 vCPUs (AMD EPYC).", "Together these used 49 vCPU-minutes."]}}